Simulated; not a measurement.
{"formula": "CuAu3", "space_group": "I4/mmm", "property": "plasma frequency and Fermi velocity", "method": {"name": "r²SCAN", "program": "The DFT code and BoltzTraP2 26.3.1", "known_error": "In our tests on 28 metals, its plasma frequencies missed the measured ones by 13% in the median and were mostly too high, most of all in the magnets Fe and FeSn, at 1.7 and 2.6 times the measured."}, "notes": ["BoltzTraP2 interpolated the bands from 351 irreducible k-points. The sums over the Fermi surface are at 300 K, without spin–orbit coupling. The plasma frequency is Drude's, unscreened. All electrons are taken to have one mean free path λ, which isn't calculated. Correlations that make electrons heavier are left out."], "caution": "The crystal's structure or ground state is in some doubt; see the notes after the results.", "values": {"plasma_frequency_eV": 7.87, "rms_fermi_velocity_1e5_m_per_s": 11.9, "resistivity_times_mean_free_path_1e-16_ohm_m2": 9.98, "lowest_plasma_frequency_eV": 7.53, "highest_plasma_frequency_eV": 8.5, "resistivity_times_mean_free_path_along_best_axis_1e-16_ohm_m2": 8.63, "resistivity_times_mean_free_path_along_worst_axis_1e-16_ohm_m2": 10.8}, "structure": {"cell": {"a": 3.987, "c": 16.252}, "sites": [["Cu", "4e", 0, 0, 0.1265], ["Au", "4c", 0, 0.5, 0], ["Au", "4d", 0, 0.5, 0.25], ["Au", "4e", 0, 0, 0.3755]], "relaxed_in": "r²SCAN", "starting_structure": "a calculated one from the Alexandria database"}, "ground_state": {"method": "r²SCAN", "program": "dft", "energy_above_hull_meV_per_atom": 17, "magnetic_order": "none"}, "notes_on_the_results": {"notes": ["The plasma frequency is 7.53 eV in the ab plane and 8.50 along c, with a root mean square of 7.87. On their own k-mesh, these sums have 0.27 states per eV and atom at the Fermi level.", "The resistivity times λ is 10.8 × 10⁻¹⁶ Ω m² in the ab plane and 8.63 along c, with a harmonic mean of 9.98.", "The remaining notes are on the crystal's structure and ground state.", "Another structure of this formula, one from Alexandria in space group P4/mmm, lies 14 meV per atom below the crystal."]}, "run_times": {"this_property": ["r²SCAN single point with band energies, 2 runs (8 atoms, 400 k-points): 22 s (bands at 60 k-points) and 33 s (bands at 157 k-points) on 4 vCPUs (Intel Xeon).", "r²SCAN single point with band energies, 3 runs (8 atoms, 400 k-points): from 12 s to 23 s (both of those: bands at 320 k-points) on 16 vCPUs, summing to 57 s.", "BoltzTraP2, band interpolation and Boltzmann transport, 3 runs (8 atoms, 6 bands): from 9 s (60 irreducible k-points) to 10 s (157 irreducible k-points) on 4 vCPUs (AMD EPYC), summing to 28 s.", "Together these used 21 vCPU-minutes."]}}